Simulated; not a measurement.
{"material": "amorphous Al₂Ca₂O₅ on 4H-SiC", "family": "amorphous insulators on GaN and silicon carbide", "design": {"channel": "4H-SiC", "host": "Ca", "guest": "Al", "share": 0.5, "nitrogen": 0}, "what": "one periodic stack of amorphous Al₂Ca₂O₅ and 4H-SiC(0001), with two interfaces", "formula": "Al24Ca24C120H24O72Si120", "method": "Quenched from the melt with the learned potential PET-MAD, and partly relaxed in r²SCAN with the channel's inner planes held. The barriers use this stack's line-up, HSE06 edges for the channel, and dielectric-dependent PBE0 edges for the vibrating glass. The channel is two mirrored halves, whose backs are capped with hydrogen and face each other across a gap.", "check_against_measurements": {"summary": "Barriers for holes were compared with 18 photoemission values from three groups, mostly of simple oxides on GaN. A change of insulator within one group's values was 0.63 eV off, against 1.03 eV for predicting no change, but among the metal oxides alone it was hardly better than predicting no change. Barriers for electrons failed the same check (1.6 eV off, no better than no change), and oxynitrides, the interface's own dipole and the other properties are unchecked.", "properties": {"barrier for holes": {"bar": "missed, with an error in a change of 0.63 eV, where 0.5 was allowed and predicting no change gives 1.03", "least_change_taken_as_resolved": "0.65 eV"}}, "failed": {"barrier for electrons": "an error in a change of 1.63 eV, against a bar of 0.50 and 1.60 for predicting no change"}}, "known_limit": "Against 12 measured cases on GaN and SiC, ten of this method's conduction edges were within about 0.8 eV, as often high as low. MgO's was about 3 eV too low, and that of an oxide of Al and Ti 1.5 eV too high. So a change in the barrier for electrons between insulators was no better than predicting none.", "caveats": ["By our own rule, a cell is partly crystallised if its cations' strongest Bragg peak is over half a perfect crystal's. Glassy ones have 0.15 to 0.4 of it, and some lie between.", "The hybrid's gaps of these glasses can miss those of real films by about 2 eV either way. Silica's is 9.9 eV against a measured 8.9 (Afanas'ev and Stesmans, 2000), and MgO's barriers on GaN are 2.3 eV for holes and 0.1 for electrons, against a measured 1.2 and 2.8 (Supardan and colleagues, 2019)."], "against_photoemission": "This very pair wasn't compared. In the check's Al₂O₃ on 4H-SiC, the insulator's conduction edge over the channel's valence edge is 0.82 eV below one group's measured value, and the barrier for holes is 0.71 eV above one group's measured value. In the check's Al₂Hf₂O₇ on 4H-SiC, the insulator's conduction edge over the channel's valence edge is 0.24 eV below one group's measured value, and the barrier for holes is 1.01 eV above one group's measured value. This design may miss by another amount.", "quench_ps": 13.8, "partly_crystallised": false, "strongest_bragg_peak_of_the_cations": 0.229, "barriers_ev": {"electrons": 1.024, "holes": 2.188}, "r2scan_gap_at_one_k_point_ev": 1.619, "largest_force_left_ev_angstrom": 0.058, "structure_from_learned_potential": {"lattice_angstrom": [[9.228, 5.328, 0.0], [-9.228, 5.328, 0.0], [0.0, 0.0, 46.439]], "sites_fractional": [["Si", 0.998, 0.5038, 0.5916], ["Si", 0.166, 0.8311, 0.592], ["Si", 0.0033, 0.0006, 0.5912], ["Si", 0.1702, 0.3347, 0.5896], ["Si", 0.3329, 0.6675, 0.5924], ["Si", 0.3379, 0.1675, 0.5897], ["Si", 0.5003, 0.5018, 0.5905], ["Si", 0.6672, 0.8349, 0.5918], ["Si", 0.5036, 0.9985, 0.5907], ["Si", 0.6718, 0.3409, 0.5902], ["Si", 0.8385, 0.6689, 0.5895], ["Si", 0.8323, 0.1679, 0.5834], ["C", 0.1663, 0.6657, 0.5773], ["C", 0.3352, 0.9993, 0.5776], ["C", 0.1689, 0.1669, 0.5766], ["C", 0.3337, 0.5018, 0.5766], ["C", 0.501, 0.832, 0.5769], ["C", 0.5028, 0.3353, 0.5766], ["C", 0.6685, 0.6687, 0.5776], ["C", 0.835, 0.0007, 0.5768], ["C", 0.6668, 0.1705, 0.5761], ["C", 0.8354, 0.502, 0.5755], ["C", 0.0028, 0.8366, 0.5765], ["C", 0.0021, 0.3363, 0.5775], ["Si", 0.1665, 0.6668, 0.5367], ["Si", 0.3331, 0.9992, 0.5366], ["Si", 0.1673, 0.1663, 0.536], ["Si", 0.3337, 0.5007, 0.5362], ["Si", 0.4994, 0.8322, 0.5364], ["Si", 0.5005, 0.3339, 0.536], ["Si", 0.6664, 0.6668, 0.5365], ["Si", 0.8334, 0.9992, 0.5355], ["Si", 0.666, 0.1673, 0.5352], ["Si", 0.8338, 0.5008, 0.5356], ["Si", 0.0009, 0.8341, 0.5362], ["Si", 0.0011, 0.3347, 0.5356], ["C", 0.1667, 0.5, 0.5225], ["C", 0.3333, 0.8333, 0.5225], ["C", 0.1667, 1.0, 0.5225], ["C", 0.3333, 0.3333, 0.5225], ["C", 0.5, 0.6667, 0.5225], ["C", 0.5, 0.1667, 0.5225], ["C", 0.6667, 0.5, 0.5225], ["C", 0.8333, 0.8333, 0.5225], ["C", 0.6667, 1.0, 0.5225], ["C", 0.8333, 0.3333, 0.5225], ["C", 0.0, 0.6667, 0.5225], ["C", 0.0, 0.1667, 0.5225], ["Si", 0.1667, 0.5, 0.4817], ["Si", 0.3333, 0.8333, 0.4817], ["Si", 0.1667, 1.0, 0.4817], ["Si", 0.3333, 0.3333, 0.4817], ["Si", 0.5, 0.6667, 0.4817], ["Si", 0.5, 0.1667, 0.4817], ["Si", 0.6667, 0.5, 0.4817], ["Si", 0.8333, 0.8333, 0.4817], ["Si", 0.6667, 1.0, 0.4817], ["Si", 0.8333, 0.3333, 0.4817], ["Si", 0.0, 0.6667, 0.4817], ["Si", 0.0, 0.1667, 0.4817], ["C", 0.1667, 0.6667, 0.4681], ["C", 0.3333, 0.0, 0.4681], ["C", 0.1667, 0.1667, 0.4681], ["C", 0.3333, 0.5, 0.4681], ["C", 0.5, 0.8333, 0.4681], ["C", 0.5, 0.3333, 0.4681], ["C", 0.6667, 0.6667, 0.4681], ["C", 0.8333, 0.0, 0.4681], ["C", 0.6667, 0.1667, 0.4681], ["C", 0.8333, 0.5, 0.4681], ["C", 0.0, 0.8333, 0.4681], ["C", 0.0, 0.3333, 0.4681], ["Si", 0.1667, 0.6667, 0.4274], ["Si", 0.3333, 0.0, 0.4274], ["Si", 0.1667, 0.1667, 0.4274], ["Si", 0.3333, 0.5, 0.4274], ["Si", 0.5, 0.8333, 0.4274], ["Si", 0.5, 0.3333, 0.4274], ["Si", 0.6667, 0.6667, 0.4274], ["Si", 0.8333, 0.0, 0.4274], ["Si", 0.6667, 0.1667, 0.4274], ["Si", 0.8333, 0.5, 0.4274], ["Si", 0.0, 0.8333, 0.4274], ["Si", 0.0, 0.3333, 0.4274], ["C", 1.0, 0.5, 0.414], ["C", 0.1667, 0.8333, 0.414], ["C", 0.0, 0.0, 0.414], ["C", 0.1667, 0.3333, 0.414], ["C", 0.3333, 0.6667, 0.414], ["C", 0.3333, 0.1667, 0.414], ["C", 0.5, 0.5, 0.414], ["C", 0.6667, 0.8333, 0.414], ["C", 0.5, 1.0, 0.414], ["C", 0.6667, 0.3333, 0.414], ["C", 0.8333, 0.6667, 0.414], ["C", 0.8333, 0.1667, 0.414], ["Si", 1.0, 0.5, 0.3732], ["Si", 0.1667, 0.8333, 0.3732], ["Si", 0.0, 0.0, 0.3732], ["Si", 0.1667, 0.3333, 0.3732], ["Si", 0.3333, 0.6667, 0.3732], ["Si", 0.3333, 0.1667, 0.3732], ["Si", 0.5, 0.5, 0.3732], ["Si", 0.6667, 0.8333, 0.3732], ["Si", 0.5, 1.0, 0.3732], ["Si", 0.6667, 0.3333, 0.3732], ["Si", 0.8333, 0.6667, 0.3732], ["Si", 0.8333, 0.1667, 0.3732], ["C", 0.1667, 0.6667, 0.3597], ["C", 0.3333, 0.0, 0.3597], ["C", 0.1667, 0.1667, 0.3597], ["C", 0.3333, 0.5, 0.3597], ["C", 0.5, 0.8333, 0.3597], ["C", 0.5, 0.3333, 0.3597], ["C", 0.6667, 0.6667, 0.3597], ["C", 0.8333, 0.0, 0.3597], ["C", 0.6667, 0.1667, 0.3597], ["C", 0.8333, 0.5, 0.3597], ["C", 0.0, 0.8333, 0.3597], ["C", 0.0, 0.3333, 0.3597], ["H", 0.1667, 0.6667, 0.3366], ["H", 0.3333, 0.0, 0.3366], ["H", 0.1667, 0.1667, 0.3366], ["H", 0.3333, 0.5, 0.3366], ["H", 0.5, 0.8333, 0.3366], ["H", 0.5, 0.3333, 0.3366], ["H", 0.6667, 0.6667, 0.3366], ["H", 0.8333, 0.0, 0.3366], ["H", 0.6667, 0.1667, 0.3366], ["H", 0.8333, 0.5, 0.3366], ["H", 0.0, 0.8333, 0.3366], ["H", 0.0, 0.3333, 0.3366], ["Si", 0.0024, 0.5077, 0.9983], ["Si", 0.1685, 0.8378, 0.0005], ["Si", 0.9985, 0.0053, 0.9985], ["Si", 0.1689, 0.3392, 0.0003], ["Si", 0.3374, 0.6742, 0.0007], ["Si", 0.3339, 0.1691, 0.9992], ["Si", 0.4997, 0.5057, 0.0001], ["Si", 0.673, 0.8419, 0.9998], ["Si", 0.5012, 0.0043, 0.9999], ["Si", 0.6693, 0.3318, 0.0002], ["Si", 0.8333, 0.6682, 0.9993], ["Si", 0.8345, 0.1685, 0.0007], ["C", 0.1687, 0.6718, 0.0134], ["C", 0.3346, 0.0035, 0.0132], ["C", 0.1682, 0.1702, 0.0125], ["C", 0.3343, 0.5048, 0.0143], ["C", 0.5035, 0.8397, 0.0132], ["C", 0.501, 0.3364, 0.0122], ["C", 0.6678, 0.6704, 0.0128], ["C", 0.8371, 0.0049, 0.0145], ["C", 0.6668, 0.1665, 0.0143], ["C", 0.8338, 0.5015, 0.0132], ["C", 0.0011, 0.8377, 0.0125], ["C", 0.0015, 0.339, 0.0124], ["Si", 0.1666, 0.6673, 0.0542], ["Si", 0.3335, 0.0004, 0.0543], ["Si", 0.1668, 0.1671, 0.0538], ["Si", 0.3334, 0.5007, 0.0545], ["Si", 0.5009, 0.8348, 0.0541], ["Si", 0.5001, 0.3339, 0.0538], ["Si", 0.667, 0.6672, 0.0539], ["Si", 0.8342, 0.0007, 0.0545], ["Si", 0.6666, 0.1661, 0.0545], ["Si", 0.8335, 0.5002, 0.0539], ["Si", 1.0, 0.8342, 0.0538], ["Si", 0.0002, 0.3347, 0.0538], ["C", 0.1667, 0.5, 0.0677], ["C", 0.3333, 0.8333, 0.0677], ["C", 0.1667, 1.0, 0.0677], ["C", 0.3333, 0.3333, 0.0677], ["C", 0.5, 0.6667, 0.0677], ["C", 0.5, 0.1667, 0.0677], ["C", 0.6667, 0.5, 0.0677], ["C", 0.8333, 0.8333, 0.0677], ["C", 0.6667, 1.0, 0.0677], ["C", 0.8333, 0.3333, 0.0677], ["C", 0.0, 0.6667, 0.0677], ["C", 0.0, 0.1667, 0.0677], ["Si", 0.1667, 0.5, 0.1084], ["Si", 0.3333, 0.8333, 0.1084], ["Si", 0.1667, 1.0, 0.1084], ["Si", 0.3333, 0.3333, 0.1084], ["Si", 0.5, 0.6667, 0.1084], ["Si", 0.5, 0.1667, 0.1084], ["Si", 0.6667, 0.5, 0.1084], ["Si", 0.8333, 0.8333, 0.1084], ["Si", 0.6667, 1.0, 0.1084], ["Si", 0.8333, 0.3333, 0.1084], ["Si", 0.0, 0.6667, 0.1084], ["Si", 0.0, 0.1667, 0.1084], ["C", 0.1667, 0.6667, 0.122], ["C", 0.3333, 0.0, 0.122], ["C", 0.1667, 0.1667, 0.122], ["C", 0.3333, 0.5, 0.122], ["C", 0.5, 0.8333, 0.122], ["C", 0.5, 0.3333, 0.122], ["C", 0.6667, 0.6667, 0.122], ["C", 0.8333, 0.0, 0.122], ["C", 0.6667, 0.1667, 0.122], ["C", 0.8333, 0.5, 0.122], ["C", 0.0, 0.8333, 0.122], ["C", 0.0, 0.3333, 0.122], ["Si", 0.1667, 0.6667, 0.1627], ["Si", 0.3333, 0.0, 0.1627], ["Si", 0.1667, 0.1667, 0.1627], ["Si", 0.3333, 0.5, 0.1627], ["Si", 0.5, 0.8333, 0.1627], ["Si", 0.5, 0.3333, 0.1627], ["Si", 0.6667, 0.6667, 0.1627], ["Si", 0.8333, 0.0, 0.1627], ["Si", 0.6667, 0.1667, 0.1627], ["Si", 0.8333, 0.5, 0.1627], ["Si", 0.0, 0.8333, 0.1627], ["Si", 0.0, 0.3333, 0.1627], ["C", 1.0, 0.5, 0.1761], ["C", 0.1667, 0.8333, 0.1761], ["C", 0.0, 0.0, 0.1761], ["C", 0.1667, 0.3333, 0.1761], ["C", 0.3333, 0.6667, 0.1761], ["C", 0.3333, 0.1667, 0.1761], ["C", 0.5, 0.5, 0.1761], ["C", 0.6667, 0.8333, 0.1761], ["C", 0.5, 1.0, 0.1761], ["C", 0.6667, 0.3333, 0.1761], ["C", 0.8333, 0.6667, 0.1761], ["C", 0.8333, 0.1667, 0.1761], ["Si", 1.0, 0.5, 0.2169], ["Si", 0.1667, 0.8333, 0.2169], ["Si", 0.0, 0.0, 0.2169], ["Si", 0.1667, 0.3333, 0.2169], ["Si", 0.3333, 0.6667, 0.2169], ["Si", 0.3333, 0.1667, 0.2169], ["Si", 0.5, 0.5, 0.2169], ["Si", 0.6667, 0.8333, 0.2169], ["Si", 0.5, 1.0, 0.2169], ["Si", 0.6667, 0.3333, 0.2169], ["Si", 0.8333, 0.6667, 0.2169], ["Si", 0.8333, 0.1667, 0.2169], ["C", 0.1667, 0.6667, 0.2305], ["C", 0.3333, 0.0, 0.2305], ["C", 0.1667, 0.1667, 0.2305], ["C", 0.3333, 0.5, 0.2305], ["C", 0.5, 0.8333, 0.2305], ["C", 0.5, 0.3333, 0.2305], ["C", 0.6667, 0.6667, 0.2305], ["C", 0.8333, 0.0, 0.2305], ["C", 0.6667, 0.1667, 0.2305], ["C", 0.8333, 0.5, 0.2305], ["C", 0.0, 0.8333, 0.2305], ["C", 0.0, 0.3333, 0.2305], ["H", 0.1667, 0.6667, 0.2535], ["H", 0.3333, 0.0, 0.2535], ["H", 0.1667, 0.1667, 0.2535], ["H", 0.3333, 0.5, 0.2535], ["H", 0.5, 0.8333, 0.2535], ["H", 0.5, 0.3333, 0.2535], ["H", 0.6667, 0.6667, 0.2535], ["H", 0.8333, 0.0, 0.2535], ["H", 0.6667, 0.1667, 0.2535], ["H", 0.8333, 0.5, 0.2535], ["H", 0.0, 0.8333, 0.2535], ["H", 0.0, 0.3333, 0.2535], ["O", 0.1577, 0.8247, 0.6264], ["Ca", 0.8108, 0.7957, 0.657], ["O", 0.5557, 0.7341, 0.8716], ["O", 0.9268, 0.3338, 0.876], ["O", 0.7531, 0.9939, 0.7451], ["O", 0.9432, 0.5972, 0.7618], ["Ca", 0.1141, 0.8523, 0.8726], ["O", 0.8505, 0.6627, 0.624], ["O", 0.7579, 0.1701, 0.6736], ["O", 0.6995, 0.5634, 0.8343], ["O", 0.0893, 0.7227, 0.7113], ["O", 0.9903, 0.7245, 0.9126], ["O", 0.2085, 0.0913, 0.8597], ["Al", 0.3274, 0.5155, 0.9504], ["Ca", 0.5086, 0.4862, 0.8694], ["Ca", 0.1993, 0.1014, 0.8115], ["O", 0.186, 0.4424, 0.8457], ["O", 0.6808, 0.8481, 0.6265], ["Al", 0.8902, 0.3203, 0.6917], ["O", 0.9899, 0.9233, 0.6893], ["O", 0.483, 0.5073, 0.9646], ["Ca", 0.0432, 0.1869, 0.8644], ["O", 0.7435, 0.8451, 0.8238], ["O", 0.5303, 0.0093, 0.6245], ["Al", 0.6002, 0.8314, 0.7318], ["Ca", 0.6587, 0.1519, 0.7408], ["Al", 0.3952, 0.9911, 0.7055], ["Ca", 0.972, 0.071, 0.7242], ["Ca", 0.561, 0.7772, 0.925], ["O", 0.6858, 0.0225, 0.9224], ["O", 0.35, 0.3714, 0.806], ["Al", 0.0324, 0.4684, 0.852], ["Al", 0.8443, 0.7456, 0.8261], ["O", 0.8208, 0.7257, 0.785], ["Al", 0.3699, 0.1641, 0.8814], ["O", 0.3584, 0.9201, 0.6715], ["O", 0.634, 0.7508, 0.6999], ["Ca", 0.9389, 0.3914, 0.7774], ["O", 0.2542, 0.5509, 0.7009], ["Al", 0.3319, 0.3349, 0.6394], ["O", 0.0384, 0.833, 0.8164], ["Ca", 0.1675, 0.1878, 0.9327], ["O", 0.7094, 0.2568, 0.9121], ["Al", 0.8379, 0.0047, 0.9403], ["O", 0.8215, 0.1583, 0.9656], ["O", 0.7949, 0.8538, 0.916], ["Ca", 0.1549, 0.6809, 0.8103], ["Al", 0.9221, 0.5585, 0.718], ["O", 0.3294, 0.1515, 0.9632], ["Ca", 0.3885, 0.4435, 0.7566], ["O", 0.4776, 0.9078, 0.7247], ["Al", 0.8308, 0.7268, 0.9022], ["Ca", 0.1639, 0.6565, 0.661], ["O", 0.9307, 0.4674, 0.8227], ["Al", 0.6359, 0.5791, 0.7007], ["O", 0.4805, 0.4863, 0.6253], ["O", 0.3319, 0.6701, 0.6271], ["O", 0.2541, 0.0325, 0.7112], ["O", 0.5018, 0.6947, 0.7576], ["Al", 0.079, 0.8813, 0.7166], ["Ca", 0.1805, 0.9948, 0.6561], ["O", 0.5223, 0.2592, 0.8583], ["O", 0.9116, 0.4902, 0.6792], ["Ca", 0.5757, 0.6322, 0.8008], ["Al", 0.7655, 0.5798, 0.7615], ["O", 0.846, 0.668, 0.9644], ["Al", 0.0024, 0.6828, 0.9481], ["O", 0.3424, 0.1818, 0.6256], ["O", 0.6903, 0.8623, 0.9656], ["O", 0.9784, 0.497, 0.6265], ["O", 0.1736, 0.8429, 0.9631], ["O", 0.027, 0.919, 0.7498], ["Al", 0.733, 0.8669, 0.8621], ["O", 0.0453, 0.1973, 0.81], ["O", 0.2054, 0.8238, 0.7739], ["Ca", 0.5073, 0.8324, 0.6566], ["O", 0.666, 0.3056, 0.9656], ["Al", 0.6766, 0.1599, 0.945], ["O", 0.5093, 0.1867, 0.7059], ["O", 0.1851, 0.3548, 0.9648], ["O", 0.3209, 0.0136, 0.9082], ["O", 0.8739, 0.8069, 0.8659], ["Ca", 0.5621, 0.1719, 0.6565], ["Al", 0.3293, 0.9998, 0.9458], ["Ca", 0.6428, 0.3426, 0.8126], ["O", 0.9612, 0.1511, 0.9133], ["O", 0.6854, 0.3543, 0.6254], ["Al", 0.8094, 0.1641, 0.8964], ["O", 0.9986, 0.0028, 0.6264], ["Al", 0.1927, 0.3815, 0.81], ["O", 0.7064, 0.5556, 0.6689], ["Ca", 0.9388, 0.1638, 0.6459], ["Ca", 0.3199, 0.6402, 0.8765], ["O", 0.1874, 0.5013, 0.784], ["Ca", 0.7974, 0.0453, 0.7975], ["Ca", 0.5659, 0.3928, 0.9349], ["O", 0.1714, 0.3256, 0.6251], ["O", 0.6014, 0.447, 0.7738], ["O", 0.7802, 0.6015, 0.7239], ["Al", 0.2132, 0.3722, 0.6988], ["O", 0.2196, 0.2632, 0.7283], ["O", 0.3477, 0.6745, 0.9657], ["Ca", 0.2703, 0.6903, 0.7429], ["O", 0.7194, 0.203, 0.7864], ["O", 0.2898, 0.2805, 0.6751], ["Al", 0.0245, 0.7976, 0.7761], ["O", 0.4926, 0.0165, 0.9629], ["Ca", 0.7526, 0.4062, 0.8759], ["Al", 0.8172, 0.5101, 0.6464], ["O", 0.027, 0.2722, 0.6891], ["O", 0.6892, 0.5492, 0.9006], ["O", 0.1376, 0.6598, 0.86], ["O", 0.353, 0.5522, 0.9147], ["O", 0.8765, 0.3697, 0.7276], ["O", 0.9905, 0.0185, 0.9634], ["O", 0.481, 0.4312, 0.714], ["Al", 0.3649, 0.2393, 0.7087], ["O", 0.7924, 0.0515, 0.8652], ["O", 0.0133, 0.5377, 0.9636], ["O", 0.3731, 0.298, 0.9037]]}, "structure_after_r2scan": {"lattice_angstrom": [[9.228, 5.328, 0.0], [-9.228, 5.328, 0.0], [0.0, 0.0, 46.439]], "sites_fractional": [["Si", 0.9965, 0.5018, 0.5916], ["Si", 0.1642, 0.8281, 0.5918], ["Si", 0.0029, 0.9974, 0.5912], ["Si", 0.1683, 0.3312, 0.5899], ["Si", 0.3313, 0.665, 0.5923], ["Si", 0.336, 0.1646, 0.5898], ["Si", 0.4972, 0.4979, 0.591], ["Si", 0.6658, 0.8329, 0.5918], ["Si", 0.5012, 0.9963, 0.5905], ["Si", 0.6699, 0.3378, 0.59], ["Si", 0.8361, 0.6654, 0.5899], ["Si", 0.8305, 0.1656, 0.581], ["C", 0.1652, 0.6634, 0.5773], ["C", 0.3335, 0.9971, 0.5775], ["C", 0.1677, 0.1647, 0.5767], ["C", 0.3318, 0.4993, 0.5769], ["C", 0.4998, 0.8302, 0.5771], ["C", 0.5014, 0.3329, 0.5767], ["C", 0.6664, 0.666, 0.578], ["C", 0.8344, 0.9992, 0.5771], ["C", 0.665, 0.1679, 0.5759], ["C", 0.8337, 0.4997, 0.5756], ["C", 0.0004, 0.8329, 0.5766], ["C", 0.0005, 0.3338, 0.5777], ["Si", 0.1662, 0.6664, 0.5367], ["Si", 0.3327, 0.9987, 0.5366], ["Si", 0.1674, 0.1659, 0.5361], ["Si", 0.3334, 0.5001, 0.5364], ["Si", 0.4989, 0.8315, 0.5366], ["Si", 0.5004, 0.3337, 0.5362], ["Si", 0.6657, 0.666, 0.5368], ["Si", 0.8333, 0.9988, 0.5352], ["Si", 0.6653, 0.1669, 0.5349], ["Si", 0.8336, 0.5007, 0.5358], ["Si", 0.0007, 0.8334, 0.5363], ["Si", 0.001, 0.3346, 0.5353], ["C", 0.1667, 0.5, 0.5225], ["C", 0.3333, 0.8333, 0.5225], ["C", 0.1667, 1.0, 0.5225], ["C", 0.3333, 0.3333, 0.5225], ["C", 0.5, 0.6667, 0.5225], ["C", 0.5, 0.1667, 0.5225], ["C", 0.6667, 0.5, 0.5225], ["C", 0.8333, 0.8333, 0.5225], ["C", 0.6667, 1.0, 0.5225], ["C", 0.8333, 0.3333, 0.5225], ["C", 0.0, 0.6667, 0.5225], ["C", 0.0, 0.1667, 0.5225], ["Si", 0.1667, 0.5, 0.4817], ["Si", 0.3333, 0.8333, 0.4817], ["Si", 0.1667, 1.0, 0.4817], ["Si", 0.3333, 0.3333, 0.4817], ["Si", 0.5, 0.6667, 0.4817], ["Si", 0.5, 0.1667, 0.4817], ["Si", 0.6667, 0.5, 0.4817], ["Si", 0.8333, 0.8333, 0.4817], ["Si", 0.6667, 1.0, 0.4817], ["Si", 0.8333, 0.3333, 0.4817], ["Si", 0.0, 0.6667, 0.4817], ["Si", 0.0, 0.1667, 0.4817], ["C", 0.1667, 0.6667, 0.4681], ["C", 0.3333, 0.0, 0.4681], ["C", 0.1667, 0.1667, 0.4681], ["C", 0.3333, 0.5, 0.4681], ["C", 0.5, 0.8333, 0.4681], ["C", 0.5, 0.3333, 0.4681], ["C", 0.6667, 0.6667, 0.4681], ["C", 0.8333, 0.0, 0.4681], ["C", 0.6667, 0.1667, 0.4681], ["C", 0.8333, 0.5, 0.4681], ["C", 0.0, 0.8333, 0.4681], ["C", 0.0, 0.3333, 0.4681], ["Si", 0.1667, 0.6667, 0.4274], ["Si", 0.3333, 0.0, 0.4274], ["Si", 0.1667, 0.1667, 0.4274], ["Si", 0.3333, 0.5, 0.4274], ["Si", 0.5, 0.8333, 0.4274], ["Si", 0.5, 0.3333, 0.4274], ["Si", 0.6667, 0.6667, 0.4274], ["Si", 0.8333, 0.0, 0.4274], ["Si", 0.6667, 0.1667, 0.4274], ["Si", 0.8333, 0.5, 0.4274], ["Si", 0.0, 0.8333, 0.4274], ["Si", 0.0, 0.3333, 0.4274], ["C", 1.0, 0.5, 0.414], ["C", 0.1667, 0.8333, 0.414], ["C", 0.0, 0.0, 0.414], ["C", 0.1667, 0.3333, 0.414], ["C", 0.3333, 0.6667, 0.414], ["C", 0.3333, 0.1667, 0.414], ["C", 0.5, 0.5, 0.414], ["C", 0.6667, 0.8333, 0.414], ["C", 0.5, 1.0, 0.414], ["C", 0.6667, 0.3333, 0.414], ["C", 0.8333, 0.6667, 0.414], ["C", 0.8333, 0.1667, 0.414], ["Si", 1.0, 0.5, 0.3732], ["Si", 0.1667, 0.8333, 0.3732], ["Si", 0.0, 0.0, 0.3732], ["Si", 0.1667, 0.3333, 0.3732], ["Si", 0.3333, 0.6667, 0.3732], ["Si", 0.3333, 0.1667, 0.3732], ["Si", 0.5, 0.5, 0.3732], ["Si", 0.6667, 0.8333, 0.3732], ["Si", 0.5, 1.0, 0.3732], ["Si", 0.6667, 0.3333, 0.3732], ["Si", 0.8333, 0.6667, 0.3732], ["Si", 0.8333, 0.1667, 0.3732], ["C", 0.1667, 0.6667, 0.3597], ["C", 0.3333, 0.0, 0.3597], ["C", 0.1667, 0.1667, 0.3597], ["C", 0.3333, 0.5, 0.3597], ["C", 0.5, 0.8333, 0.3597], ["C", 0.5, 0.3333, 0.3597], ["C", 0.6667, 0.6667, 0.3597], ["C", 0.8333, 0.0, 0.3597], ["C", 0.6667, 0.1667, 0.3597], ["C", 0.8333, 0.5, 0.3597], ["C", 0.0, 0.8333, 0.3597], ["C", 0.0, 0.3333, 0.3597], ["H", 0.1667, 0.6667, 0.3366], ["H", 0.3333, 0.0, 0.3366], ["H", 0.1667, 0.1667, 0.3366], ["H", 0.3333, 0.5, 0.3366], ["H", 0.5, 0.8333, 0.3366], ["H", 0.5, 0.3333, 0.3366], ["H", 0.6667, 0.6667, 0.3366], ["H", 0.8333, 0.0, 0.3366], ["H", 0.6667, 0.1667, 0.3366], ["H", 0.8333, 0.5, 0.3366], ["H", 0.0, 0.8333, 0.3366], ["H", 0.0, 0.3333, 0.3366], ["Si", 0.0005, 0.5042, 0.9985], ["Si", 0.166, 0.834, 0.0007], ["Si", 0.996, 0.0015, 0.9988], ["Si", 0.1663, 0.3353, 0.0005], ["Si", 0.3355, 0.6707, 0.0007], ["Si", 0.3318, 0.1656, 0.9993], ["Si", 0.4982, 0.5024, 0.0001], ["Si", 0.6705, 0.838, 0.0001], ["Si", 0.4989, 0.0009, 0.0002], ["Si", 0.6682, 0.329, 0.0001], ["Si", 0.8317, 0.6654, 0.9995], ["Si", 0.8321, 0.1649, 0.0007], ["C", 0.1674, 0.6689, 0.0135], ["C", 0.3324, 0.0004, 0.0133], ["C", 0.1664, 0.1671, 0.0126], ["C", 0.3325, 0.5017, 0.0143], ["C", 0.5014, 0.8365, 0.0133], ["C", 0.4999, 0.3336, 0.0121], ["C", 0.6662, 0.6673, 0.013], ["C", 0.8349, 0.0018, 0.0147], ["C", 0.6652, 0.1639, 0.0143], ["C", 0.8322, 0.4988, 0.0133], ["C", 0.9994, 0.835, 0.0127], ["C", 0.9993, 0.3356, 0.0124], ["Si", 0.1665, 0.6668, 0.0541], ["Si", 0.333, 0.9998, 0.0543], ["Si", 0.1664, 0.1665, 0.0538], ["Si", 0.3332, 0.5003, 0.0544], ["Si", 0.5005, 0.8343, 0.0541], ["Si", 0.4999, 0.3334, 0.0537], ["Si", 0.6666, 0.6666, 0.0539], ["Si", 0.8338, 0.0002, 0.0545], ["Si", 0.6663, 0.1656, 0.0545], ["Si", 0.8331, 0.4995, 0.0538], ["Si", 0.9996, 0.8337, 0.0538], ["Si", 0.9997, 0.334, 0.0537], ["C", 0.1667, 0.5, 0.0677], ["C", 0.3333, 0.8333, 0.0677], ["C", 0.1667, 1.0, 0.0677], ["C", 0.3333, 0.3333, 0.0677], ["C", 0.5, 0.6667, 0.0677], ["C", 0.5, 0.1667, 0.0677], ["C", 0.6667, 0.5, 0.0677], ["C", 0.8333, 0.8333, 0.0677], ["C", 0.6667, 1.0, 0.0677], ["C", 0.8333, 0.3333, 0.0677], ["C", 0.0, 0.6667, 0.0677], ["C", 0.0, 0.1667, 0.0677], ["Si", 0.1667, 0.5, 0.1084], ["Si", 0.3333, 0.8333, 0.1084], ["Si", 0.1667, 1.0, 0.1084], ["Si", 0.3333, 0.3333, 0.1084], ["Si", 0.5, 0.6667, 0.1084], ["Si", 0.5, 0.1667, 0.1084], ["Si", 0.6667, 0.5, 0.1084], ["Si", 0.8333, 0.8333, 0.1084], ["Si", 0.6667, 1.0, 0.1084], ["Si", 0.8333, 0.3333, 0.1084], ["Si", 0.0, 0.6667, 0.1084], ["Si", 0.0, 0.1667, 0.1084], ["C", 0.1667, 0.6667, 0.122], ["C", 0.3333, 0.0, 0.122], ["C", 0.1667, 0.1667, 0.122], ["C", 0.3333, 0.5, 0.122], ["C", 0.5, 0.8333, 0.122], ["C", 0.5, 0.3333, 0.122], ["C", 0.6667, 0.6667, 0.122], ["C", 0.8333, 0.0, 0.122], ["C", 0.6667, 0.1667, 0.122], ["C", 0.8333, 0.5, 0.122], ["C", 0.0, 0.8333, 0.122], ["C", 0.0, 0.3333, 0.122], ["Si", 0.1667, 0.6667, 0.1627], ["Si", 0.3333, 0.0, 0.1627], ["Si", 0.1667, 0.1667, 0.1627], ["Si", 0.3333, 0.5, 0.1627], ["Si", 0.5, 0.8333, 0.1627], ["Si", 0.5, 0.3333, 0.1627], ["Si", 0.6667, 0.6667, 0.1627], ["Si", 0.8333, 0.0, 0.1627], ["Si", 0.6667, 0.1667, 0.1627], ["Si", 0.8333, 0.5, 0.1627], ["Si", 0.0, 0.8333, 0.1627], ["Si", 0.0, 0.3333, 0.1627], ["C", 1.0, 0.5, 0.1761], ["C", 0.1667, 0.8333, 0.1761], ["C", 0.0, 0.0, 0.1761], ["C", 0.1667, 0.3333, 0.1761], ["C", 0.3333, 0.6667, 0.1761], ["C", 0.3333, 0.1667, 0.1761], ["C", 0.5, 0.5, 0.1761], ["C", 0.6667, 0.8333, 0.1761], ["C", 0.5, 1.0, 0.1761], ["C", 0.6667, 0.3333, 0.1761], ["C", 0.8333, 0.6667, 0.1761], ["C", 0.8333, 0.1667, 0.1761], ["Si", 1.0, 0.5, 0.2169], ["Si", 0.1667, 0.8333, 0.2169], ["Si", 0.0, 0.0, 0.2169], ["Si", 0.1667, 0.3333, 0.2169], ["Si", 0.3333, 0.6667, 0.2169], ["Si", 0.3333, 0.1667, 0.2169], ["Si", 0.5, 0.5, 0.2169], ["Si", 0.6667, 0.8333, 0.2169], ["Si", 0.5, 1.0, 0.2169], ["Si", 0.6667, 0.3333, 0.2169], ["Si", 0.8333, 0.6667, 0.2169], ["Si", 0.8333, 0.1667, 0.2169], ["C", 0.1667, 0.6667, 0.2305], ["C", 0.3333, 0.0, 0.2305], ["C", 0.1667, 0.1667, 0.2305], ["C", 0.3333, 0.5, 0.2305], ["C", 0.5, 0.8333, 0.2305], ["C", 0.5, 0.3333, 0.2305], ["C", 0.6667, 0.6667, 0.2305], ["C", 0.8333, 0.0, 0.2305], ["C", 0.6667, 0.1667, 0.2305], ["C", 0.8333, 0.5, 0.2305], ["C", 0.0, 0.8333, 0.2305], ["C", 0.0, 0.3333, 0.2305], ["H", 0.1667, 0.6667, 0.2535], ["H", 0.3333, 0.0, 0.2535], ["H", 0.1667, 0.1667, 0.2535], ["H", 0.3333, 0.5, 0.2535], ["H", 0.5, 0.8333, 0.2535], ["H", 0.5, 0.3333, 0.2535], ["H", 0.6667, 0.6667, 0.2535], ["H", 0.8333, 0.0, 0.2535], ["H", 0.6667, 0.1667, 0.2535], ["H", 0.8333, 0.5, 0.2535], ["H", 0.0, 0.8333, 0.2535], ["H", 0.0, 0.3333, 0.2535], ["O", 0.1551, 0.8192, 0.6262], ["Ca", 0.7991, 0.7801, 0.6575], ["O", 0.5455, 0.7164, 0.8719], ["O", 0.9154, 0.3155, 0.876], ["O", 0.7403, 0.9751, 0.746], ["O", 0.9314, 0.5748, 0.7619], ["Ca", 0.1027, 0.8341, 0.8722], ["O", 0.8455, 0.655, 0.6246], ["O", 0.7449, 0.1512, 0.6728], ["O", 0.6882, 0.5427, 0.8351], ["O", 0.0775, 0.703, 0.7113], ["O", 0.9834, 0.7112, 0.9126], ["O", 0.1979, 0.073, 0.8596], ["Al", 0.323, 0.5086, 0.9509], ["Ca", 0.4989, 0.4708, 0.8705], ["Ca", 0.1858, 0.0825, 0.8115], ["O", 0.1753, 0.4238, 0.8457], ["O", 0.6832, 0.8502, 0.6266], ["Al", 0.8776, 0.2999, 0.6915], ["O", 0.9808, 0.9055, 0.6893], ["O", 0.4799, 0.5019, 0.9646], ["Ca", 0.0316, 0.1677, 0.8647], ["O", 0.7307, 0.8234, 0.824], ["O", 0.5273, 0.0087, 0.6243], ["Al", 0.5885, 0.8124, 0.7325], ["Ca", 0.6473, 0.1326, 0.7413], ["Al", 0.3859, 0.9748, 0.7057], ["Ca", 0.9577, 0.0486, 0.7248], ["Ca", 0.5566, 0.7638, 0.9256], ["O", 0.6788, 0.0095, 0.923], ["O", 0.3335, 0.346, 0.8053], ["Al", 0.0216, 0.4494, 0.8522], ["Al", 0.8324, 0.7241, 0.8264], ["O", 0.8089, 0.7019, 0.7855], ["Al", 0.3585, 0.1475, 0.8816], ["O", 0.3496, 0.9064, 0.6715], ["O", 0.6259, 0.7333, 0.7009], ["Ca", 0.9264, 0.3696, 0.7779], ["O", 0.2372, 0.5268, 0.7023], ["Al", 0.3259, 0.3266, 0.6398], ["O", 0.0262, 0.8119, 0.8169], ["Ca", 0.1601, 0.1805, 0.9331], ["O", 0.6992, 0.241, 0.912], ["Al", 0.8316, 0.9926, 0.9408], ["O", 0.8169, 0.151, 0.9657], ["O", 0.7893, 0.8404, 0.9167], ["Ca", 0.1428, 0.6599, 0.8105], ["Al", 0.9111, 0.5379, 0.7181], ["O", 0.3265, 0.1466, 0.9632], ["Ca", 0.3741, 0.425, 0.7566], ["O", 0.4662, 0.8895, 0.725], ["Al", 0.8224, 0.7119, 0.9029], ["Ca", 0.1595, 0.6466, 0.6606], ["O", 0.9197, 0.4476, 0.8229], ["Al", 0.6258, 0.5606, 0.7011], ["O", 0.4746, 0.4787, 0.6257], ["O", 0.331, 0.6669, 0.6271], ["O", 0.2441, 0.0143, 0.7119], ["O", 0.4899, 0.6763, 0.7584], ["Al", 0.0685, 0.8624, 0.7166], ["Ca", 0.1732, 0.9849, 0.656], ["O", 0.5118, 0.2417, 0.8589], ["O", 0.9001, 0.4704, 0.6791], ["Ca", 0.5643, 0.6092, 0.801], ["Al", 0.7533, 0.5565, 0.7618], ["O", 0.8446, 0.6646, 0.9647], ["Al", 0.9987, 0.676, 0.9484], ["O", 0.3383, 0.1755, 0.6257], ["O", 0.6863, 0.8549, 0.9659], ["O", 0.9764, 0.4928, 0.6265], ["O", 0.1695, 0.8376, 0.9634], ["O", 0.0132, 0.8957, 0.7499], ["Al", 0.7222, 0.8482, 0.8621], ["O", 0.0302, 0.1772, 0.8103], ["O", 0.1926, 0.8027, 0.7742], ["Ca", 0.506, 0.8344, 0.6556], ["O", 0.6646, 0.3007, 0.9655], ["Al", 0.6717, 0.1507, 0.9454], ["O", 0.4993, 0.1701, 0.7063], ["O", 0.1805, 0.3487, 0.9651], ["O", 0.3131, 0.0014, 0.9086], ["O", 0.8617, 0.7876, 0.8662], ["Ca", 0.5533, 0.1664, 0.6567], ["Al", 0.3244, 0.993, 0.9462], ["Ca", 0.63, 0.3214, 0.8133], ["O", 0.9525, 0.1364, 0.9133], ["O", 0.6829, 0.3456, 0.6253], ["Al", 0.7984, 0.1473, 0.8964], ["O", 0.9975, 0.9966, 0.6263], ["Al", 0.1792, 0.3606, 0.8101], ["O", 0.6983, 0.5402, 0.6691], ["Ca", 0.9279, 0.1465, 0.6456], ["Ca", 0.31, 0.6239, 0.8769], ["O", 0.1751, 0.4811, 0.7842], ["Ca", 0.7829, 0.0249, 0.7985], ["Ca", 0.5528, 0.3765, 0.9354], ["O", 0.1659, 0.3186, 0.6255], ["O", 0.5884, 0.4264, 0.7744], ["O", 0.7673, 0.5778, 0.7242], ["Al", 0.1977, 0.3496, 0.6991], ["O", 0.2062, 0.2414, 0.7283], ["O", 0.3447, 0.669, 0.9656], ["Ca", 0.2578, 0.6704, 0.7431], ["O", 0.7053, 0.1824, 0.787], ["O", 0.2799, 0.2644, 0.6752], ["Al", 0.0116, 0.7755, 0.7763], ["O", 0.4887, 0.0117, 0.9633], ["Ca", 0.7433, 0.3922, 0.8762], ["Al", 0.8129, 0.4999, 0.6464], ["O", 0.0122, 0.2476, 0.689], ["O", 0.6802, 0.5342, 0.9016], ["O", 0.1256, 0.6403, 0.8602], ["O", 0.3474, 0.5391, 0.915], ["O", 0.8643, 0.3484, 0.7275], ["O", 0.9865, 0.0124, 0.9637], ["O", 0.47, 0.413, 0.7143], ["Al", 0.3541, 0.2216, 0.7092], ["O", 0.7804, 0.0325, 0.8653], ["O", 0.0102, 0.532, 0.9638], ["O", 0.3618, 0.2828, 0.9034]]}, "definitions": "The barrier for holes is the channel's valence edge less the insulator's, and that for electrons is the insulator's conduction edge less the channel's. By our own rule, the glass's valence edge passes over one filled level for every 20 anions, which in oxides usually puts it 0.2 to 0.7 eV under the highest, and with nitrogen can put it further. Its conduction edge passes over up to as many empty levels that are spread over fewer than ten atoms.", "run_times": ["r²SCAN and HSE06 on the channel's crystal (8 atoms): 8 s on 16 vCPUs (Intel Xeon).", "melt, quench and vibrations of the glass with PET-MAD, 6 runs (117 atoms): 2,950 to 3,845 s each on 4 vCPUs (AMD EPYC).", "r²SCAN relaxation of the glass in the DFT code, 6 runs (117 atoms): 93 to 807 s each on 16 vCPUs (AMD EPYC, Intel Xeon).", "levels of the glass in the DFT code, once with HSE06 and twice with dielectric-dependent PBE0, 6 runs (117 atoms): 237 to 385 s each on 16 vCPUs (AMD EPYC, Intel Xeon).", "melt and quench of the insulator on the channel with PET-MAD, 10 runs (288 atoms): 717 to 1,830 s each on 16 vCPUs (AMD EPYC, Intel Xeon).", "r²SCAN relaxation of the stack in the DFT code, 10 runs (384 atoms): 203 to 526 s each on 16 vCPUs (AMD EPYC, Intel Xeon)."]}